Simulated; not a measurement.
{"material": "Cmcm HfSi₂(010) on Pm-3m TmAu(110)", "family": "joints between two conductors", "design": {"substrate": "TmAu", "film": "HfSi2", "fit": 1}, "method": "One abrupt interface between two stoichiometric slabs in vacuum, at 0 K, with the film strained to the substrate. Indices are on the axes of each space group's standard setting. Each crystal was relaxed beforehand in r²SCAN+rVV10 in VASP. The learned potential PET-MAD ranked its faces and endings, and with D3 chose the arrangement, and but for magnetic metals and some other magnets set the film's thinning and inner displacements and each slab's far face, which DFT holds as they are. r²SCAN+rVV10 in our DFT code (PAW, 480 eV, dipole correction) relaxed up to 6 Å on each side of the interface, and the same atoms of each slab alone, for up to three pairs of endings. The values are those of the pair with the highest work of separation less the cost of its two cuts, which is the potential's less what the bare slabs gain in DFT.", "check_against_measurements": {"summary": "The works were compared with published values for 30 pairs. The 6 pairs of solid elements, whose values rest on estimated surface energies, were 0.27 J/m² off (root mean square), but the 24 of a metal on a carbide, nitride or boride, mostly measured as liquid drops and then raised by 28% (the median by which the solid metals' calculated surface energies exceed their liquids' measured surface tensions), were 1.3 J/m² too high on average, and their differences hardly beat predicting none (1.15 against 1.26 J/m²). The work functions of 41 faces, nearly all of elements, were 0.31 eV off, and 0.11 eV too low on average. Works between other compounds, and the distance, are unchecked. About a fifth of the library was added after this comparison: most of its magnets, ordered alloys and semimetals, every crystal of over 24 atoms, and those with Pr, Nd or a noble gas.", "properties": {"work of separation": {"bar": "missed, with an error in a change of 1.18 J/m², against a bar of 0.45 and 1.44 for predicting no change", "least_change_taken_as_resolved": "1.45 J/m²"}, "contact potential": {"bar": "missed, with an error in a change of 0.41 eV, against a bar of 0.30 and 0.82 for predicting no change", "least_change_taken_as_resolved": "0.45 eV"}}}, "known_limit": "Where our DFT code holds a lanthanide's 4f shell in the core, it uses pslibrary's PAW files with an added f projector. That projector was set by agreement with VASP, so a repeat in VASP isn't wholly independent.", "warnings": ["The 4f electrons of Tm are held in the core, as for a trivalent atom, by pslibrary's PAW files with an added f projector that was set by agreement with VASP.", "Nothing tests how far the two crystals would react in time, or whether this interface could be grown. Other faces, endings or oxygen contents can give very different values."], "substrate": {"formula": "TmAu", "space_group": "Pm-3m", "lattice_lengths_A": [3.51, 3.51, 3.51], "face": "(110)", "cells_in_the_ending": 1, "outer_planes_before_relaxing": "TmAu, TmAu at 2.5 Å", "on_the_relaxed_bare_face": "each element's outermost atom lies at a depth of 0.0 Å for Tm and 0.2 Å for Au", "bare_work_function_eV": 3.61}, "film": {"formula": "HfSi2", "space_group": "Cmcm", "lattice_lengths_A": [3.649, 14.542, 3.638], "face": "(010)", "cells_in_the_ending": 1, "outer_planes_before_relaxing": "Si₂, Hf at 2.1 Å, Si at 2.9 Å", "on_the_relaxed_bare_face": "each element's outermost atom lies at a depth of 0.0 Å for Si and 2.2 Å for Hf", "note": "The lattice lengths are the unstrained crystal's, and the bare levels the strained film's.", "bare_work_function_eV": 5.34}, "fit": "4 cells of HfSi₂(010) on 3 of TmAu(110), with [101] along [1-10], in 52.3 Å² and 78 atoms; the film is strained by +2.2% and −3.7% in the plane and +1.0% along its normal", "values": {"work_of_separation_J_per_m2": 3.0, "shortest_distance_across_A": 2.62, "contact_potential_eV": 1.73}, "standard_errors": {"work_of_separation_J_per_m2": 0.19, "contact_potential_eV": 0.47, "shortest_distance_across_A": 0.07}, "definitions": {"work_of_separation_J_per_m2": "The energy to part the interface into two relaxed slabs, with the film still strained.", "shortest_distance_across_A": "The shortest distance between an atom of the substrate and one of the film.", "contact_potential_eV": "The film's work function less the substrate's, on the bare faces that join.", "standard_errors": "Rough allowances for tied endings, a field in a slab, charge in r²SCAN's bands or a semimetal's gap on the k-mesh. They aren't statistical, and leave out the method's own error."}, "search": ["the learned potential PET-MAD, with D3's dispersion, relaxed 30 placings of 3 pairs of endings, and has a work of separation of 2.89 J/m² for this one", "TmAu ends, before relaxing and in one cell of its face, in TmAu, TmAu at 2.5 Å", "HfSi₂ ends, before relaxing and in one cell of its face, in Si₂, Hf at 2.1 Å, Si at 2.9 Å", "the potential has no spin, and was given Y in place of Tm"], "other_endings": ["in the same DFT with HfSi₂ ending in Si, Hf at 0.8 Å, Si₂ at 2.9 Å, which ranks 0.20 J/m² behind: contact potential +0.78 eV and work of separation 2.63 J/m², with a bare work function of 4.39 eV for HfSi₂ and Si–Au nearest across (its joined cell's furthest atom, of Si, moved 0.60 Å)", "in the same DFT with HfSi₂ ending in Hf, Si at 0.8 Å, Si at 2.3 Å, which ranks 0.77 J/m² behind: contact potential +0.94 eV and work of separation 2.24 J/m², with a bare work function of 4.56 eV for HfSi₂ and Si–Au nearest across (its joined cell's furthest atom, of Si, moved 1.47 Å; less sure, for a rearranged joined cell and a rearranged bare slab)", "another pair of endings ties with the first, in this ranking or in the potential's alone, so its values could have come first"], "bonding": "shortest distance across 2.62 Å (Si–Au, the film's atom first); contacts within 1.17 times their covalent radii and 0.7 Å of both atoms' shortest: Si–Au 15.3 per nm² at 2.62–2.78 Å, Si–Tm 23.0 per nm² at 2.83–3.15 Å", "structure": {"cell_A": [[0.0, 4.963, 0.0], [-10.529, 0.0, 0.0], [0.0, 0.0, 38.4]], "symbols": "Tm Au Tm Au Tm Au Tm Au Tm Au Tm Au Tm Au Tm Au Tm Au Tm Au Tm Au Tm Au Tm Au Tm Au Tm Au Hf Si Si Hf Si Si Hf Si Si Hf Si Si Hf Si Si Hf Si Si Hf Si Si Hf Si Si Hf Si Si Hf Si Si Hf Si Si Hf Si Si Hf Si Si Hf Si Si Hf Si Si Hf Si Si", "substrate_atoms": 30, "positions_from_the_learned_potential_A": [[-7.02, 4.96, 6.72], [-5.27, 2.48, 7.03], [-7.02, 2.48, 9.41], [-5.26, 4.96, 9.21], [-7.02, 0.0, 11.96], [-5.26, 2.48, 11.96], [-6.99, 2.48, 14.62], [-5.26, 4.96, 14.4], [-7.1, 0.0, 17.05], [-5.27, 2.49, 17.56], [-3.51, 4.96, 6.72], [-1.76, 2.48, 7.03], [-3.51, 2.48, 9.41], [-1.76, 4.96, 9.21], [-3.51, 0.0, 11.96], [-1.75, 2.48, 11.96], [-3.54, 2.48, 14.62], [-1.75, 0.0, 14.4], [-3.43, 0.01, 17.04], [-1.64, 2.49, 17.0], [-0.0, 4.96, 6.72], [-8.78, 2.48, 7.03], [-0.0, 2.48, 9.41], [-8.77, 4.96, 9.21], [0.0, 0.0, 11.96], [-8.77, 2.48, 11.96], [-0.0, 2.48, 14.53], [-8.78, 4.96, 14.41], [-10.52, 0.01, 17.21], [-8.88, 2.49, 16.99], [-0.0, 2.48, 31.68], [-0.0, 4.96, 31.42], [-1.31, 1.24, 29.67], [-9.21, 1.24, 28.81], [-10.53, 4.96, 26.72], [-2.63, 4.96, 26.72], [-1.31, 1.24, 24.61], [-1.29, 3.73, 23.84], [-10.53, 2.49, 22.25], [-10.52, 0.0, 21.31], [-8.96, 1.25, 19.32], [-1.57, 1.25, 19.32], [-5.27, 2.48, 31.68], [-5.27, 4.96, 31.42], [-6.58, 1.24, 29.67], [-3.95, 1.24, 28.81], [-5.26, 4.96, 26.72], [-7.89, 4.96, 26.72], [-6.58, 1.24, 24.61], [-6.6, 3.73, 23.9], [-5.26, 2.48, 22.39], [-5.26, 0.0, 21.67], [-4.01, 1.22, 19.58], [-6.52, 1.22, 19.58], [-2.63, 4.96, 31.68], [-2.64, 2.48, 31.42], [-3.95, 3.72, 29.67], [-1.31, 3.72, 28.81], [-2.63, 2.48, 26.72], [-5.26, 2.48, 26.72], [-3.95, 3.72, 24.61], [-3.92, 1.24, 23.9], [-2.6, 0.02, 22.32], [-2.63, 2.49, 21.55], [-1.57, 3.73, 19.32], [-4.01, 3.75, 19.57], [-7.9, 4.96, 31.68], [-7.9, 2.48, 31.42], [-9.21, 3.72, 29.67], [-6.58, 3.72, 28.81], [-7.9, 2.48, 26.72], [-10.52, 2.48, 26.72], [-9.21, 3.72, 24.61], [-9.23, 1.24, 23.83], [-7.92, 4.95, 22.31], [-7.9, 2.48, 21.55], [-6.52, 3.75, 19.58], [-8.95, 3.73, 19.32]], "relaxed_positions_A": [[-7.02, 4.96, 6.72], [-5.27, 2.48, 7.03], [-7.02, 2.48, 9.41], [-5.26, 4.96, 9.21], [-7.02, 0.0, 11.96], [-5.26, 2.48, 11.96], [-6.99, 2.48, 14.52], [-5.26, 4.96, 14.29], [-7.13, 0.0, 16.9], [-5.26, 2.48, 17.23], [-3.51, 4.96, 6.72], [-1.76, 2.48, 7.03], [-3.51, 2.48, 9.41], [-1.76, 4.96, 9.21], [-3.51, 0.0, 11.96], [-1.75, 2.48, 11.96], [-3.54, 2.48, 14.52], [-1.76, -0.02, 14.3], [-3.4, 0.0, 16.9], [-1.6, 2.49, 16.82], [-0.0, 4.96, 6.72], [-8.78, 2.48, 7.03], [-0.0, 2.48, 9.41], [-8.77, 4.96, 9.21], [0.0, 0.0, 11.96], [-8.77, 2.48, 11.96], [0.0, 2.48, 14.38], [-8.77, 4.97, 14.3], [-10.53, 0.0, 16.97], [-8.93, 2.48, 16.82], [-0.0, 2.48, 31.56], [-0.0, 4.97, 31.3], [-1.32, 1.24, 29.54], [-9.21, 1.24, 28.68], [-10.53, 4.97, 26.6], [-2.63, 4.97, 26.6], [-1.32, 1.24, 24.49], [-1.3, 3.73, 23.68], [-10.53, 2.49, 22.1], [-10.53, 0.0, 21.15], [-8.97, 1.24, 19.13], [-1.55, 1.25, 19.13], [-5.27, 2.48, 31.56], [-5.27, 4.97, 31.3], [-6.58, 1.24, 29.54], [-3.95, 1.24, 28.68], [-5.26, 4.97, 26.6], [-7.89, 4.97, 26.6], [-6.58, 1.24, 24.49], [-6.6, 3.73, 23.74], [-5.26, 2.49, 22.22], [-5.26, 0.0, 21.5], [-4.01, 1.24, 19.37], [-6.51, 1.23, 19.37], [-2.64, 4.97, 31.56], [-2.64, 2.48, 31.3], [-3.95, 3.72, 29.54], [-1.32, 3.72, 28.68], [-2.63, 2.48, 26.6], [-5.26, 2.48, 26.6], [-3.95, 3.73, 24.49], [-3.93, 1.24, 23.74], [-2.61, 0.01, 22.14], [-2.62, 2.49, 21.38], [-1.55, 3.73, 19.13], [-4.01, 3.74, 19.37], [-7.9, 4.97, 31.56], [-7.9, 2.48, 31.3], [-9.21, 3.72, 29.54], [-6.58, 3.72, 28.68], [-7.9, 2.48, 26.6], [-10.53, 2.48, 26.6], [-9.21, 3.73, 24.49], [-9.23, 1.24, 23.68], [-7.91, 4.96, 22.14], [-7.9, 2.48, 21.38], [-6.51, 3.73, 19.37], [-8.97, 3.72, 19.13]], "largest_force_eV_per_A": 0.054}, "run_times": ["structure search with the learned potential PET-MAD and D3 (78 atoms): 198 s on 16 vCPUs (AMD EPYC).", "r²SCAN+rVV10 relaxation of a slab in our DFT code, 7 runs (30 to 78 atoms): 75 to 512 s each on 16 vCPUs (Intel Xeon).", "r²SCAN+rVV10 single point of a slab in our DFT code, 7 runs (30 to 78 atoms): 80 to 417 s each on 16 vCPUs (Intel Xeon)."]}